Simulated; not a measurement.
{"formula": "WRu4Al3", "space_group": "I4/mmm", "property": "Mössbauer parameters", "of": {"nucleus": "99Ru"}, "method": {"name": "r²SCAN", "program": "dft", "known_error": "In our tests its isomer shifts missed 11 measured ones by 0.06 mm/s on average, of a range of 1.9."}, "notes": ["The parameters are for atoms at rest. Velocities are for the γ ray of 89.4 keV. The coupling is eQVzz, for the excited level's tabulated quadrupole moment Q of +231 mb (Stone, IAEA, INDC(NDS)-0833, 2021).", "The isomer shift is against Ru metal, from the density at the nucleus by a straight line that is fitted to the measured shifts of 11 sites. Four of those are complex ions, which we calculated in salts of our own choice. We haven't compared this nucleus's calculated couplings with measured ones.", "Spin–orbit coupling is left out, which can move the gradients at and beside W. In our tests it moved some heavy elements' by next to nothing, and Bi's in Bi₂Se₃ by over half."], "structure": {"cell": {"a": 4.262, "c": 12.036}, "sites": [["W", "2a", 0, 0, 0], ["Ru", "8g", 0, 0.5, 0.1256], ["Al", "2b", 0, 0, 0.5], ["Al", "4e", 0, 0, 0.2524]], "relaxed_in": "r²SCAN", "starting_structure": "a guess, made by putting other elements into another crystal's structure, and relaxing or resizing it with learned potentials"}, "values": {"sites": {"Ru": {"isomer_shift_mm_per_s": -0.31, "quadrupole_coupling_mm_per_s": 0.15, "Vzz_1e21_V_per_m2": 1.99, "asymmetry": 0.77, "Vzz_axis": "at right angles to c"}}}, "ground_state": {"method": "r²SCAN", "program": "dft", "energy_above_hull_meV_per_atom": 0, "magnetic_order": "none"}, "notes_on_the_results": {"notes": ["By Löwdin's projections, Ru's d orbitals hold 7.52 electrons, and dxy + dx²−y² − (dxz + dyz)/2 − dz² is +0.13, with z along the axis of Vzz. These counts move charge from anions to cations, so they compare only between sites with like neighbours, and to about 0.03 electron. A positive imbalance makes Vzz more positive, but uneven p orbitals, which aren't counted, often outweigh it."]}, "run_times": {"this_property": ["r²SCAN single point with electric field gradients (8 atoms, 4,000 k-points): 11 s on 16 vCPUs (AMD EPYC).", "r²SCAN single point with electric field gradients (8 atoms, 1,728 k-points): 19 s on 4 vCPUs (AMD EPYC).", "r²SCAN single point (8 atoms, 800 k-points): 14 s on 4 vCPUs (AMD EPYC).", "Together these used 5.1 vCPU-minutes."]}}